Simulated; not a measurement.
{"formula": "CrFe3B2", "space_group": "Fmm2", "property": "Bader charges", "method": {"name": "r²SCAN, with Bader's analysis of the density", "program": "our DFT code", "known_error": "In our tests on over 100 crystals, our DFT code's and VASP's mean charges of an element differed by 0.01 e in the median, and by about 0.3 e at most, in perchlorates, where our DFT code's match a calculation with all the electrons."}, "notes": ["Sites are numbered by element in the order of the structure's list, and are given only where an element's atoms differ by 0.05 e or more.", "A Bader charge is not an oxidation state: in a salt it's usually smaller, and in an alloy it also counts how the atoms share the space.", "Our own script averages the atoms' charges, and gives any maximum of the density on a bond between two like atoms of a non-metal or metalloid to those atoms.", "Electrons between the atoms, as in an electride, count as an atom's unless the density has a maximum there.", "The remaining notes are on the crystal's structure and ground state.", "r²SCAN puts the magnetic metals Cr, Fe and Co too low in energy beside many of their compounds, so one that has been made can seem unstable, most of all where that element is among its competing phases.", "r²SCAN can give a metal moments that are too large, or that the real one lacks, and can choose the wrong order."], "structure": {"cell": {"a": 4.225, "b": 7.243, "c": 7.203}, "sites": [["Cr", "4a", 0, 0, 0], ["Fe", "4a", 0, 0, 0.3356], ["Fe", "8c", 0, 0.1675, 0.6688], ["B", "8b", 0.25, 0.25, 0.42]], "relaxed_in": "r²SCAN", "starting_structure": "a calculated one from the Materials Project"}, "values": {"mean_charges_e": {"Cr": 0.75, "Fe": 0.26, "B": -0.77}, "charges_of_unlike_sites_e": {"Fe1": 0.19, "Fe2": 0.3}, "mean_basin_volumes_Å3": {"Cr": 9.1, "Fe": 9.9, "B": 8.1}}, "ground_state": {"method": "r²SCAN", "program": "our DFT code", "energy_above_hull_meV_per_atom": 95, "magnetic_order": "ferromagnetic"}, "run_times": {"this_property": ["Our DFT code, r²SCAN single point with Bader charges (6 atoms, 12×12×12 k-mesh, spin-polarised): 2.7 min on 4 vCPUs (AMD EPYC)."]}}